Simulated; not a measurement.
{"material": "amorphous Sr₀.₇Ti₀.₃O₁.₃ on 3C-SiC", "family": "amorphous insulators on silicon, germanium and other cubic channels", "design": {"channel": "3C-SiC", "host": "Sr", "guest": "Ti", "share": 0.3, "nitrogen": 0}, "what": "one periodic stack of amorphous Sr₀.₇Ti₀.₃O₁.₃ and 3C-SiC(001), with two interfaces", "formula": "Sr25Ti11C60O67Si70", "method": "A stack is periodic, with two abrupt interfaces on 3C-SiC(001), and has no native oxide, interlayer, hydrogen or fixed charge. Both of the channel's faces end in Si. The insulator has just enough extra anions to take the electrons of the faces' cut bonds. The insulator was melted and quenched between the faces by the learned potential PET-MAD, with every mass set to 25 u, under restraints that keep the channel whole, its back bonds free of anions, the anions apart and the film unpolarised. Then r²SCAN relaxed it for up to about eight steps at one k-point, with the channel's inner planes held, and lined up the two sides by the potentials at their atoms. The insulator's edges are medians over 6 cells of the glass alone, which PET-MAD quenched and r²SCAN relaxed. They are from PBE0 with 1/ε∞ of exact exchange, in one snapshot of PET-MAD's zero-point and 300 K vibrations. The channel's edges are HSE06's at r²SCAN's lattice, with the valence edge raised as spin–orbit coupling raises r²SCAN's. The code is our DFT code, but for the channel's lattice and spin–orbit shift and the glass's ε∞, which are VASP's.", "check_against_measurements": {"summary": "This method failed its check, against internal photoemission from one group on 12 channels and photoemission from seven groups on silicon. Between channels, a change in the insulator's conduction edge over the channel's valence edge was 0.68 eV off (root mean square), where 0.5 was allowed and predicting no change gives 0.70. A change of insulator was 0.69 eV off for electrons, against 0.64, and 0.87 for holes, against 0.92. Without silica, both were about twice as far off as predicting no change. Against internal photoemission, the conduction edges of insulators other than silica lay 0.5 eV too low on silicon, on average, and 0.5 eV too high on germanium. Barriers for holes were 0.7 eV too high on average, and Al₂O₃'s and HfO₂'s on silicon 0.9 to 2.3 eV too high. Nine of the alloy channels weren't compared, SiGe among them. The channel's gap, which the barrier for electrons subtracts, is unchecked, as are the density, the permittivity and the bonds.", "properties": {}}, "caveats": ["The potential feels no long-range field, and it sets where the ions near the interface end up, and so the interface's dipole. Melting eight pairs again in r²SCAN moved their mean barriers by up to 0.7 eV, and the standard errors leave that out.", "A stack has a gap if r²SCAN gives it over 0.3 eV at its one k-point. The others are averaged in, and the mean is unsound if they are the majority.", "By our own rule, a cell is partly crystallised if its cations' strongest Bragg peak is over half a perfect crystal's. Glassy ones have 0.15 to 0.4 of it, and some lie between.", "The hybrid's gaps of these glasses can miss those of real films by about 2 eV either way. Silica's is 9.9 eV against a measured 8.9 (Afanas'ev and Stesmans, 2000)."], "this_stack": {"electron_barrier_ev": 3.655, "hole_barrier_ev": -0.42, "r2scan_gap_at_one_k_point_ev": 0.896}, "mean_of_all_stacks": {"electron_barrier_ev": 2.856, "hole_barrier_ev": 0.379, "percent_with_a_gap": 100.0}, "partly_crystallised": false, "strongest_bragg_peak_of_the_cations": 0.262, "mean_atom_of_the_channel_faces": {"bonds_to_insulator_anions": 2.0, "bonds_to_insulator_cations": 0.0, "bonds_along_the_face": 0.0, "share_with_under_four_bonds": 0.0}, "largest_force_left_ev_angstrom": 0.072, "quench_ps": 13.8, "structure_from_learned_potential": {"lattice_angstrom": [[8.708, 4.354, 0.0], [-4.354, 8.708, 0.0], [0.0, 0.0, 34.464]], "sites_fractional": [["Si", 0.0219, 0.0083, 0.3742], ["Si", 0.307, 0.1018, 0.3771], ["Si", 0.1789, 0.3931, 0.3736], ["Si", 0.4579, 0.492, 0.3853], ["Si", 0.3709, 0.7952, 0.3815], ["Si", 0.7406, 0.9113, 0.3827], ["Si", 0.5997, 0.2016, 0.3779], ["Si", 0.8936, 0.2996, 0.3772], ["Si", 0.8216, 0.6132, 0.3793], ["Si", 0.0976, 0.6997, 0.3721], ["C", 0.2476, 0.2466, 0.3457], ["C", 0.3523, 0.9477, 0.3482], ["C", 0.4429, 0.6483, 0.3514], ["C", 0.5428, 0.3558, 0.3506], ["C", 0.6571, 0.0483, 0.3499], ["C", 0.7567, 0.7572, 0.3489], ["C", 0.847, 0.4543, 0.3483], ["C", 0.9521, 0.1539, 0.346], ["C", 0.0547, 0.8542, 0.3439], ["C", 0.1451, 0.5469, 0.344], ["Si", 0.0999, 0.1998, 0.314], ["Si", 0.2048, 0.9013, 0.3141], ["Si", 0.3002, 0.5991, 0.3152], ["Si", 0.3993, 0.301, 0.3156], ["Si", 0.5045, 0.9969, 0.3169], ["Si", 0.5995, 0.701, 0.3182], ["Si", 0.6952, 0.404, 0.3171], ["Si", 0.8011, 0.1001, 0.3153], ["Si", 0.901, 0.8025, 0.3145], ["Si", 0.9949, 0.4989, 0.3141], ["C", 0.15, 0.05, 0.2843], ["C", 0.45, 0.15, 0.2843], ["C", 0.35, 0.45, 0.2843], ["C", 0.65, 0.55, 0.2843], ["C", 0.55, 0.85, 0.2843], ["C", 0.85, 0.95, 0.2843], ["C", 0.75, 0.25, 0.2843], ["C", 0.05, 0.35, 0.2843], ["C", 0.95, 0.65, 0.2843], ["C", 0.25, 0.75, 0.2843], ["Si", 0.0, 0.0, 0.2527], ["Si", 0.3, 0.1, 0.2527], ["Si", 0.2, 0.4, 0.2527], ["Si", 0.5, 0.5, 0.2527], ["Si", 0.4, 0.8, 0.2527], ["Si", 0.7, 0.9, 0.2527], ["Si", 0.6, 0.2, 0.2527], ["Si", 0.9, 0.3, 0.2527], ["Si", 0.8, 0.6, 0.2527], ["Si", 0.1, 0.7, 0.2527], ["C", 0.25, 0.25, 0.2211], ["C", 0.35, 0.95, 0.2211], ["C", 0.45, 0.65, 0.2211], ["C", 0.55, 0.35, 0.2211], ["C", 0.65, 0.05, 0.2211], ["C", 0.75, 0.75, 0.2211], ["C", 0.85, 0.45, 0.2211], ["C", 0.95, 0.15, 0.2211], ["C", 0.05, 0.85, 0.2211], ["C", 0.15, 0.55, 0.2211], ["Si", 0.1, 0.2, 0.1895], ["Si", 0.2, 0.9, 0.1895], ["Si", 0.3, 0.6, 0.1895], ["Si", 0.4, 0.3, 0.1895], ["Si", 0.5, 1.0, 0.1895], ["Si", 0.6, 0.7, 0.1895], ["Si", 0.7, 0.4, 0.1895], ["Si", 0.8, 0.1, 0.1895], ["Si", 0.9, 0.8, 0.1895], ["Si", 1.0, 0.5, 0.1895], ["C", 0.15, 0.05, 0.1579], ["C", 0.45, 0.15, 0.1579], ["C", 0.35, 0.45, 0.1579], ["C", 0.65, 0.55, 0.1579], ["C", 0.55, 0.85, 0.1579], ["C", 0.85, 0.95, 0.1579], ["C", 0.75, 0.25, 0.1579], ["C", 0.05, 0.35, 0.1579], ["C", 0.95, 0.65, 0.1579], ["C", 0.25, 0.75, 0.1579], ["Si", 0.0, 0.0, 0.1263], ["Si", 0.3, 0.1, 0.1263], ["Si", 0.2, 0.4, 0.1263], ["Si", 0.5, 0.5, 0.1263], ["Si", 0.4, 0.8, 0.1263], ["Si", 0.7, 0.9, 0.1263], ["Si", 0.6, 0.2, 0.1263], ["Si", 0.9, 0.3, 0.1263], ["Si", 0.8, 0.6, 0.1263], ["Si", 0.1, 0.7, 0.1263], ["C", 0.25, 0.25, 0.0948], ["C", 0.35, 0.95, 0.0948], ["C", 0.45, 0.65, 0.0948], ["C", 0.55, 0.35, 0.0948], ["C", 0.65, 0.05, 0.0948], ["C", 0.75, 0.75, 0.0948], ["C", 0.85, 0.45, 0.0948], ["C", 0.95, 0.15, 0.0948], ["C", 0.05, 0.85, 0.0948], ["C", 0.15, 0.55, 0.0948], ["Si", 0.1019, 0.1986, 0.0638], ["Si", 0.2029, 0.9027, 0.0618], ["Si", 0.3003, 0.6026, 0.0643], ["Si", 0.3975, 0.3001, 0.0642], ["Si", 0.4951, 0.0, 0.0612], ["Si", 0.6039, 0.7017, 0.0611], ["Si", 0.7029, 0.4001, 0.0643], ["Si", 0.799, 0.0959, 0.0638], ["Si", 0.896, 0.7984, 0.0618], ["Si", 0.9984, 0.5012, 0.0642], ["C", 0.152, 0.0545, 0.0291], ["C", 0.4408, 0.1553, 0.0303], ["C", 0.3503, 0.4528, 0.0337], ["C", 0.6614, 0.5465, 0.03], ["C", 0.547, 0.8509, 0.0264], ["C", 0.8437, 0.9485, 0.0287], ["C", 0.7494, 0.2476, 0.034], ["C", 0.0499, 0.3509, 0.0339], ["C", 0.9484, 0.6463, 0.0299], ["C", 0.2521, 0.7482, 0.0306], ["Si", 0.9999, 0.9979, 0.0006], ["Si", 0.2886, 0.1342, 0.9933], ["Si", 0.1947, 0.4182, 0.0042], ["Si", 0.5068, 0.4863, 0.0043], ["Si", 0.4015, 0.7705, 0.9958], ["Si", 0.6873, 0.9264, 0.9935], ["Si", 0.5945, 0.2116, 0.004], ["Si", 0.9047, 0.2824, 0.0051], ["Si", 0.8167, 0.5706, 0.9946], ["Si", 0.0989, 0.7034, 0.0011], ["Ti", 0.9971, 0.6095, 0.5352], ["O", 0.8092, 0.9919, 0.5054], ["O", 0.788, 0.3217, 0.788], ["Sr", 0.0995, 0.0855, 0.6838], ["Sr", 0.2, 0.7412, 0.6123], ["Sr", 0.5827, 0.2542, 0.5698], ["Ti", 0.5311, 0.246, 0.6672], ["O", 0.894, 0.962, 0.4012], ["O", 0.5778, 0.0964, 0.6234], ["O", 0.5057, 0.348, 0.817], ["O", 0.7355, 0.7701, 0.8751], ["O", 0.6575, 0.2372, 0.5], ["O", 0.3805, 0.5729, 0.5787], ["O", 0.0181, 0.7077, 0.8948], ["O", 0.586, 0.723, 0.4902], ["O", 0.0498, 0.8494, 0.9772], ["Sr", 0.9746, 0.0013, 0.5786], ["Sr", 0.0482, 0.3881, 0.7822], ["O", 0.8609, 0.4106, 0.9774], ["O", 0.3583, 0.8167, 0.954], ["O", 0.7487, 0.3567, 0.8743], ["Sr", 0.1959, 0.6507, 0.8362], ["O", 0.6673, 0.1843, 0.6994], ["Sr", 0.7878, 0.4128, 0.7152], ["O", 0.9645, 0.8115, 0.6286], ["Sr", 0.0601, 0.711, 0.7192], ["Ti", 0.8556, 0.6657, 0.6248], ["O", 0.1446, 0.485, 0.5258], ["Sr", 0.1603, 0.2943, 0.4766], ["O", 0.0204, 0.2951, 0.7174], ["Ti", 0.8345, 0.1771, 0.5102], ["O", 0.4529, 0.1491, 0.4006], ["O", 0.2085, 0.5713, 0.7706], ["O", 0.1607, 0.0552, 0.4002], ["Sr", 0.1972, 0.9121, 0.9107], ["O", 0.0701, 0.774, 0.5423], ["Ti", 0.866, 0.7993, 0.9124], ["O", 0.4657, 0.6174, 0.9783], ["O", 0.6172, 0.6122, 0.718], ["Sr", 0.556, 0.015, 0.4826], ["O", 0.3669, 0.8008, 0.8656], ["O", 0.6653, 0.8912, 0.7584], ["Sr", 0.7438, 0.1211, 0.9071], ["O", 0.0411, 0.3462, 0.3995], ["Ti", 0.2771, 0.0922, 0.5382], ["Sr", 0.5281, 0.7084, 0.9124], ["Sr", 0.5578, 0.8832, 0.8249], ["O", 0.7469, 0.2541, 0.4006], ["O", 0.7326, 0.6021, 0.4174], ["Sr", 0.8922, 0.3402, 0.6186], ["O", 0.9331, 0.9691, 0.9075], ["O", 0.1391, 0.4363, 0.6077], ["O", 0.331, 0.1028, 0.488], ["O", 0.4395, 0.8249, 0.4228], ["Sr", 0.1961, 0.4122, 0.6775], ["O", 0.0418, 0.4689, 0.8469], ["O", 0.9092, 0.6323, 0.4913], ["O", 0.9339, 0.1166, 0.6376], ["O", 0.705, 0.8631, 0.9509], ["Ti", 0.6686, 0.2825, 0.829], ["O", 0.6059, 0.6535, 0.798], ["Ti", 0.5827, 0.7122, 0.4408], ["O", 0.2222, 0.7451, 0.3996], ["Sr", 0.7421, 0.4533, 0.4732], ["Sr", 0.9931, 0.8724, 0.4786], ["O", 0.421, 0.8449, 0.627], ["O", 0.9217, 0.2896, 0.4758], ["Ti", 0.2542, 0.4411, 0.5685], ["Sr", 0.9848, 0.4657, 0.912], ["O", 0.6133, 0.3723, 0.6345], ["O", 0.8234, 0.6372, 0.9521], ["O", 0.8361, 0.2229, 0.5605], ["Sr", 0.5472, 0.7634, 0.5658], ["Sr", 0.8079, 0.0853, 0.7551], ["O", 0.1438, 0.5562, 0.9775], ["O", 0.3112, 0.068, 0.9527], ["O", 0.327, 0.2726, 0.5537], ["O", 0.8744, 0.5727, 0.5764], ["O", 0.4574, 0.0073, 0.5547], ["Ti", 0.7005, 0.7087, 0.7556], ["O", 0.2342, 0.2905, 0.977], ["O", 0.6861, 0.7375, 0.6248], ["O", 0.2427, 0.6459, 0.6739], ["Sr", 0.7605, 0.9706, 0.663], ["O", 0.6807, 0.8761, 0.4247], ["O", 0.67, 0.098, 0.8394], ["Ti", 0.4016, 0.0197, 0.6156], ["O", 0.5524, 0.3499, 0.9785], ["O", 0.3063, 0.4308, 0.4015], ["Sr", 0.8102, 0.5685, 0.8337], ["O", 0.8699, 0.6209, 0.7627], ["O", 0.5044, 0.5342, 0.4287], ["Sr", 0.4423, 0.4896, 0.7624], ["O", 0.9537, 0.9371, 0.7176], ["O", 0.9692, 0.6579, 0.399], ["O", 0.3484, 0.1454, 0.6556], ["O", 0.2245, 0.0095, 0.5899], ["O", 0.9488, 0.1457, 0.9779], ["O", 0.4362, 0.3753, 0.6963], ["Sr", 0.491, 0.6043, 0.6582], ["O", 0.0925, 0.0973, 0.5213], ["O", 0.644, 0.0852, 0.9767], ["O", 0.8993, 0.5489, 0.6639]]}, "structure_after_r2scan": {"lattice_angstrom": [[8.708, 4.354, 0.0], [-4.354, 8.708, 0.0], [0.0, 0.0, 34.464]], "sites_fractional": [["Si", 0.0218, 0.0081, 0.3751], ["Si", 0.3071, 0.1014, 0.3772], ["Si", 0.1795, 0.3935, 0.3743], ["Si", 0.4604, 0.4891, 0.385], ["Si", 0.3746, 0.7931, 0.382], ["Si", 0.7407, 0.9081, 0.3843], ["Si", 0.5998, 0.2007, 0.3782], ["Si", 0.8951, 0.2988, 0.3773], ["Si", 0.8238, 0.6107, 0.3804], ["Si", 0.0996, 0.7004, 0.3727], ["C", 0.2476, 0.2467, 0.3458], ["C", 0.353, 0.9469, 0.3485], ["C", 0.4442, 0.6468, 0.3512], ["C", 0.5437, 0.3539, 0.3502], ["C", 0.6572, 0.0466, 0.3506], ["C", 0.757, 0.755, 0.3496], ["C", 0.8482, 0.4535, 0.3483], ["C", 0.9526, 0.1532, 0.3462], ["C", 0.0549, 0.8544, 0.3443], ["C", 0.1455, 0.5472, 0.3443], ["Si", 0.1002, 0.1999, 0.3143], ["Si", 0.2049, 0.9011, 0.3146], ["Si", 0.3004, 0.5989, 0.3156], ["Si", 0.3992, 0.3007, 0.3159], ["Si", 0.5047, 0.9966, 0.3174], ["Si", 0.6, 0.7003, 0.3187], ["Si", 0.6959, 0.4035, 0.3173], ["Si", 0.8011, 0.0993, 0.316], ["Si", 0.9009, 0.8022, 0.3151], ["Si", 0.9957, 0.4992, 0.3145], ["C", 0.15, 0.05, 0.2843], ["C", 0.45, 0.15, 0.2843], ["C", 0.35, 0.45, 0.2843], ["C", 0.65, 0.55, 0.2843], ["C", 0.55, 0.85, 0.2843], ["C", 0.85, 0.95, 0.2843], ["C", 0.75, 0.25, 0.2843], ["C", 0.05, 0.35, 0.2843], ["C", 0.95, 0.65, 0.2843], ["C", 0.25, 0.75, 0.2843], ["Si", 0.0, 0.0, 0.2527], ["Si", 0.3, 0.1, 0.2527], ["Si", 0.2, 0.4, 0.2527], ["Si", 0.5, 0.5, 0.2527], ["Si", 0.4, 0.8, 0.2527], ["Si", 0.7, 0.9, 0.2527], ["Si", 0.6, 0.2, 0.2527], ["Si", 0.9, 0.3, 0.2527], ["Si", 0.8, 0.6, 0.2527], ["Si", 0.1, 0.7, 0.2527], ["C", 0.25, 0.25, 0.2211], ["C", 0.35, 0.95, 0.2211], ["C", 0.45, 0.65, 0.2211], ["C", 0.55, 0.35, 0.2211], ["C", 0.65, 0.05, 0.2211], ["C", 0.75, 0.75, 0.2211], ["C", 0.85, 0.45, 0.2211], ["C", 0.95, 0.15, 0.2211], ["C", 0.05, 0.85, 0.2211], ["C", 0.15, 0.55, 0.2211], ["Si", 0.1, 0.2, 0.1895], ["Si", 0.2, 0.9, 0.1895], ["Si", 0.3, 0.6, 0.1895], ["Si", 0.4, 0.3, 0.1895], ["Si", 0.5, 1.0, 0.1895], ["Si", 0.6, 0.7, 0.1895], ["Si", 0.7, 0.4, 0.1895], ["Si", 0.8, 0.1, 0.1895], ["Si", 0.9, 0.8, 0.1895], ["Si", 1.0, 0.5, 0.1895], ["C", 0.15, 0.05, 0.1579], ["C", 0.45, 0.15, 0.1579], ["C", 0.35, 0.45, 0.1579], ["C", 0.65, 0.55, 0.1579], ["C", 0.55, 0.85, 0.1579], ["C", 0.85, 0.95, 0.1579], ["C", 0.75, 0.25, 0.1579], ["C", 0.05, 0.35, 0.1579], ["C", 0.95, 0.65, 0.1579], ["C", 0.25, 0.75, 0.1579], ["Si", 0.0, 0.0, 0.1263], ["Si", 0.3, 0.1, 0.1263], ["Si", 0.2, 0.4, 0.1263], ["Si", 0.5, 0.5, 0.1263], ["Si", 0.4, 0.8, 0.1263], ["Si", 0.7, 0.9, 0.1263], ["Si", 0.6, 0.2, 0.1263], ["Si", 0.9, 0.3, 0.1263], ["Si", 0.8, 0.6, 0.1263], ["Si", 0.1, 0.7, 0.1263], ["C", 0.25, 0.25, 0.0948], ["C", 0.35, 0.95, 0.0948], ["C", 0.45, 0.65, 0.0948], ["C", 0.55, 0.35, 0.0948], ["C", 0.65, 0.05, 0.0948], ["C", 0.75, 0.75, 0.0948], ["C", 0.85, 0.45, 0.0948], ["C", 0.95, 0.15, 0.0948], ["C", 0.05, 0.85, 0.0948], ["C", 0.15, 0.55, 0.0948], ["Si", 0.1021, 0.1982, 0.0637], ["Si", 0.2029, 0.902, 0.0618], ["Si", 0.3006, 0.6023, 0.0641], ["Si", 0.3975, 0.2997, 0.064], ["Si", 0.4955, 0.9995, 0.061], ["Si", 0.6034, 0.7013, 0.061], ["Si", 0.7032, 0.3998, 0.0642], ["Si", 0.7989, 0.0953, 0.0637], ["Si", 0.8963, 0.798, 0.0617], ["Si", 0.9986, 0.5006, 0.064], ["C", 0.1517, 0.0535, 0.0298], ["C", 0.4412, 0.1545, 0.0309], ["C", 0.3506, 0.4524, 0.0341], ["C", 0.6612, 0.5462, 0.0306], ["C", 0.5465, 0.8502, 0.0268], ["C", 0.8436, 0.9476, 0.0291], ["C", 0.7494, 0.2471, 0.0344], ["C", 0.05, 0.3501, 0.0343], ["C", 0.9489, 0.6457, 0.0306], ["C", 0.2524, 0.7478, 0.031], ["Si", 0.0, 0.9969, 0.001], ["Si", 0.2888, 0.1312, 0.9941], ["Si", 0.1956, 0.4156, 0.0045], ["Si", 0.5069, 0.4867, 0.0045], ["Si", 0.4007, 0.7706, 0.9957], ["Si", 0.6871, 0.9238, 0.994], ["Si", 0.5946, 0.2105, 0.0044], ["Si", 0.9046, 0.2822, 0.0054], ["Si", 0.817, 0.5705, 0.9955], ["Si", 0.0998, 0.7019, 0.0015], ["Ti", 0.9991, 0.57, 0.5378], ["O", 0.8119, 0.9594, 0.5108], ["O", 0.8006, 0.2956, 0.79], ["Sr", 0.1105, 0.0481, 0.6852], ["Sr", 0.2094, 0.7031, 0.6149], ["Sr", 0.5921, 0.2209, 0.5729], ["Ti", 0.5407, 0.2097, 0.67], ["O", 0.893, 0.9633, 0.4016], ["O", 0.587, 0.0608, 0.6266], ["O", 0.5171, 0.3339, 0.817], ["O", 0.7399, 0.756, 0.8759], ["O", 0.6648, 0.2077, 0.5028], ["O", 0.3911, 0.5389, 0.5805], ["O", 0.024, 0.7007, 0.8977], ["O", 0.588, 0.7099, 0.4912], ["O", 0.0506, 0.8486, 0.9789], ["Sr", 0.979, 0.9652, 0.5815], ["Sr", 0.0553, 0.3654, 0.7845], ["O", 0.8598, 0.4113, 0.9786], ["O", 0.3541, 0.8128, 0.9539], ["O", 0.7546, 0.3358, 0.8751], ["Sr", 0.1895, 0.6459, 0.8347], ["O", 0.6775, 0.1511, 0.7022], ["Sr", 0.7894, 0.3831, 0.7177], ["O", 0.9769, 0.7753, 0.6328], ["Sr", 0.0654, 0.674, 0.7189], ["Ti", 0.8655, 0.6318, 0.628], ["O", 0.1497, 0.4497, 0.5285], ["Sr", 0.1631, 0.256, 0.48], ["O", 0.0276, 0.2572, 0.721], ["Ti", 0.8418, 0.1451, 0.5131], ["O", 0.4524, 0.15, 0.4006], ["O", 0.2119, 0.549, 0.7721], ["O", 0.1614, 0.0562, 0.4003], ["Sr", 0.1977, 0.9094, 0.9096], ["O", 0.0665, 0.7371, 0.5438], ["Ti", 0.8692, 0.7903, 0.9129], ["O", 0.4668, 0.6183, 0.9789], ["O", 0.6257, 0.5888, 0.7187], ["Sr", 0.5587, 0.9884, 0.4868], ["O", 0.3656, 0.7954, 0.8647], ["O", 0.6786, 0.872, 0.7577], ["Sr", 0.7402, 0.1059, 0.9075], ["O", 0.0409, 0.3465, 0.3997], ["Ti", 0.2808, 0.0592, 0.5421], ["Sr", 0.525, 0.7091, 0.9112], ["Sr", 0.5566, 0.8718, 0.8212], ["O", 0.7473, 0.2547, 0.4007], ["O", 0.742, 0.5922, 0.4195], ["Sr", 0.9015, 0.3046, 0.6222], ["O", 0.9352, 0.9618, 0.909], ["O", 0.1526, 0.4011, 0.6106], ["O", 0.3323, 0.0674, 0.4914], ["O", 0.4477, 0.8152, 0.4228], ["Sr", 0.2087, 0.3718, 0.68], ["O", 0.0417, 0.4616, 0.8479], ["O", 0.9029, 0.5899, 0.4948], ["O", 0.939, 0.0799, 0.6406], ["O", 0.7044, 0.8604, 0.9516], ["Ti", 0.6763, 0.2611, 0.8294], ["O", 0.6086, 0.6401, 0.798], ["Ti", 0.5888, 0.699, 0.4418], ["O", 0.2251, 0.7455, 0.3997], ["Sr", 0.7464, 0.4139, 0.4705], ["Sr", 0.9791, 0.8278, 0.4808], ["O", 0.4291, 0.8103, 0.6291], ["O", 0.9256, 0.2497, 0.4756], ["Ti", 0.2635, 0.4077, 0.5705], ["Sr", 0.9823, 0.4562, 0.9114], ["O", 0.6244, 0.3364, 0.6376], ["O", 0.8255, 0.6377, 0.9534], ["O", 0.8439, 0.1944, 0.5631], ["Sr", 0.5561, 0.7347, 0.5683], ["Sr", 0.8313, 0.061, 0.7556], ["O", 0.145, 0.5542, 0.9787], ["O", 0.311, 0.062, 0.9541], ["O", 0.3364, 0.239, 0.5569], ["O", 0.8862, 0.5352, 0.5806], ["O", 0.4644, 0.9772, 0.5583], ["Ti", 0.7086, 0.6882, 0.7558], ["O", 0.2355, 0.2868, 0.978], ["O", 0.6967, 0.7058, 0.6268], ["O", 0.2548, 0.6045, 0.676], ["Sr", 0.767, 0.9344, 0.6666], ["O", 0.6874, 0.8663, 0.4265], ["O", 0.6697, 0.0779, 0.8412], ["Ti", 0.4101, 0.9862, 0.6183], ["O", 0.5517, 0.3491, 0.9795], ["O", 0.3086, 0.4319, 0.4012], ["Sr", 0.8065, 0.5492, 0.8337], ["O", 0.8739, 0.5964, 0.765], ["O", 0.5128, 0.5221, 0.4282], ["Sr", 0.4459, 0.4735, 0.7626], ["O", 0.9689, 0.9021, 0.7204], ["O", 0.9716, 0.6591, 0.3996], ["O", 0.3575, 0.1103, 0.6589], ["O", 0.2307, 0.9734, 0.5929], ["O", 0.9494, 0.1448, 0.9791], ["O", 0.4486, 0.3413, 0.6994], ["Sr", 0.5013, 0.5673, 0.659], ["O", 0.0959, 0.0727, 0.5264], ["O", 0.6435, 0.0826, 0.9779], ["O", 0.9067, 0.5164, 0.6675]]}, "definitions": "The barrier for holes is the channel's valence edge less the insulator's, and that for electrons is the insulator's conduction edge less the channel's. By our own rule, the glass's valence edge passes over one filled level for every 20 anions, which in oxides usually puts it 0.2 to 0.7 eV under the highest, and with nitrogen can put it further. Its conduction edge passes over up to as many empty levels that are spread over fewer than ten atoms.", "run_times": ["r²SCAN and HSE06 on the channel's crystal in our DFT code (8 atoms): 9 s on 16 vCPUs (AMD EPYC).", "melt, quench and vibrations of the glass with PET-MAD, 6 runs (101 atoms): 1,499 to 1,997 s each on 4 vCPUs (AMD EPYC).", "r²SCAN relaxation of the glass in our DFT code, 6 runs (101 atoms): 167 to 757 s each on 16 vCPUs (AMD EPYC, Intel Xeon).", "levels of the glass in our DFT code, once with HSE06 and twice with dielectric-dependent PBE0, 6 runs (101 atoms): 287 to 1,269 s each on 16 vCPUs (AMD EPYC, Intel Xeon).", "melt and quench of the insulator on the channel with PET-MAD, 10 runs (233 atoms): 551 to 1,121 s each on 16 vCPUs (AMD EPYC, Intel Xeon).", "r²SCAN relaxation of the stack in our DFT code, 10 runs (233 atoms): 143 to 611 s each on 16 vCPUs (AMD EPYC, Intel Xeon)."]}